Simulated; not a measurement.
{"series": "Ti on C's site in different crystals, at a charge of +1, as a scatterer of heat", "what_changes": "the host, in order of its own conductivity", "about": "These values are gathered from the members' own records, and the series may have further members that aren't given here. A pair of members is compared in the methods that have both. The methods disagree on it if two put it in opposite orders, each by more than any stated margin, and it's otherwise too close to tell if one is within that margin. Signs are counted likewise. A percentage is null where the mean size is within the margin. Agreement between methods doesn't show that they're right.", "quantities": [{"quantity": "the thermal resistivity that 1e20 defects per cm³ add at 300 K, in m K/kW", "methods_and_checks": ["Each value is from VASP's force constants in that method, our T-matrix for one defect, and phono3py's Boltzmann equation, with our own sum over the three lowest branches. HSE06 and PBEsol take part of their force constants from r²SCAN, so the three aren't independent. Scattering by free carriers is left out, and for dopants that give them the measured added resistivity is typically four times r²SCAN's. For other impurities r²SCAN's is typically off by a factor of 1.6, either way. Both missed our pass mark of 1.5. Defects nearly always lower the conductivity, so the tally of signs says little here."], "members": [{"member": "4H-SiC", "note": "It's at 2b (0.3333, 0.6667, 0.4381). In r²SCAN the guest has moved 1.5 Å off the site of the C that it replaces, so it isn't a plain substitution, and is more like an interstitial beside a vacancy.", "r²SCAN": 4.31, "HSE06": 4.09, "PBEsol": 4.81}, {"member": "3C-SiC", "note": "In r²SCAN the guest has moved 1.3 Å off the site of the C that it replaces, so it isn't a plain substitution, and is more like an interstitial beside a vacancy.", "r²SCAN": 3.93, "HSE06": 3.98, "PBEsol": 4.32}], "agreement": {"all methods": {"on_each_member's_sign": {"agree": 2, "disagree": 0}, "on_each_pair's_order": {"agree": 1, "disagree": 0}}, "HSE06 against r²SCAN": {"on_each_member's_sign": {"agree": 2, "disagree": 0}, "on_each_pair's_order": {"agree": 1, "disagree": 0}, "mean_difference": -0.085, "mean_absolute_difference_as_percent_of_the_mean_size": 3.3, "mean_absolute_difference_in_changes_between_members_as_percent_of_their_mean_size": 71.1}, "PBEsol against r²SCAN": {"on_each_member's_sign": {"agree": 2, "disagree": 0}, "on_each_pair's_order": {"agree": 1, "disagree": 0}, "mean_difference": 0.445, "mean_absolute_difference_as_percent_of_the_mean_size": 10.8, "mean_absolute_difference_in_changes_between_members_as_percent_of_their_mean_size": 28.9}}}, {"quantity": "the fall in the conductivity, as a mean over directions, at 300 K with 1e20 defects per cm³, in per cent", "methods_and_checks": ["Each value is from VASP's force constants in that method, our T-matrix for one defect, and phono3py's Boltzmann equation, with our own sum over the three lowest branches. HSE06 and PBEsol take part of their force constants from r²SCAN, so the three aren't independent. Scattering by free carriers is left out, and for dopants that give them the measured added resistivity is typically four times r²SCAN's. For other impurities r²SCAN's is typically off by a factor of 1.6, either way. Both missed our pass mark of 1.5. Defects nearly always lower the conductivity, so the tally of signs says little here."], "members": [{"member": "4H-SiC", "note": "It's at 2b (0.3333, 0.6667, 0.4381). In r²SCAN the guest has moved 1.5 Å off the site of the C that it replaces, so it isn't a plain substitution, and is more like an interstitial beside a vacancy.", "r²SCAN": 64.0, "HSE06": 65.0, "PBEsol": 66.6}, {"member": "3C-SiC", "note": "In r²SCAN the guest has moved 1.3 Å off the site of the C that it replaces, so it isn't a plain substitution, and is more like an interstitial beside a vacancy.", "r²SCAN": 65.2, "HSE06": 67.3, "PBEsol": 66.6}], "agreement": {"margin": 1.0, "all methods": {"on_each_member's_sign": {"agree": 2, "disagree": 0}, "on_each_pair's_order": {"agree": 0, "disagree": 0, "too_close_to_tell": 1}}, "HSE06 against r²SCAN": {"on_each_member's_sign": {"agree": 2, "disagree": 0}, "on_each_pair's_order": {"agree": 1, "disagree": 0}, "mean_difference": 1.55, "mean_absolute_difference_as_percent_of_the_mean_size": 2.4, "mean_absolute_difference_in_changes_between_members_as_percent_of_their_mean_size": 91.7}, "PBEsol against r²SCAN": {"on_each_member's_sign": {"agree": 2, "disagree": 0}, "on_each_pair's_order": {"agree": 0, "disagree": 0, "too_close_to_tell": 1}, "mean_difference": 2.0, "mean_absolute_difference_as_percent_of_the_mean_size": 3.1, "mean_absolute_difference_in_changes_between_members_as_percent_of_their_mean_size": 100.0}}}, {"quantity": "the guest's mean stiffness against being moved alone, as a change in per cent from that of the atom that it replaces", "methods_and_checks": ["Each value is from VASP's force constants in that method, our T-matrix for one defect, and phono3py's Boltzmann equation, with our own sum over the three lowest branches. HSE06 and PBEsol take part of their force constants from r²SCAN, so the three aren't independent. Scattering by free carriers is left out, and for dopants that give them the measured added resistivity is typically four times r²SCAN's. For other impurities r²SCAN's is typically off by a factor of 1.6, either way. Both missed our pass mark of 1.5."], "members": [{"member": "4H-SiC", "note": "It's at 2b (0.3333, 0.6667, 0.4381). In r²SCAN the guest has moved 1.5 Å off the site of the C that it replaces, so it isn't a plain substitution, and is more like an interstitial beside a vacancy.", "r²SCAN": 5.0, "HSE06": 5.0, "PBEsol": 5.0}, {"member": "3C-SiC", "note": "In r²SCAN the guest has moved 1.3 Å off the site of the C that it replaces, so it isn't a plain substitution, and is more like an interstitial beside a vacancy.", "r²SCAN": -2.0, "HSE06": -2.0, "PBEsol": 5.0}], "agreement": {"margin": 2.0, "all methods": {"on_each_member's_sign": {"agree": 1, "disagree": 0, "too_close_to_tell": 1}, "on_each_pair's_order": {"agree": 0, "disagree": 0, "too_close_to_tell": 1}}, "HSE06 against r²SCAN": {"on_each_member's_sign": {"agree": 1, "disagree": 0, "too_close_to_tell": 1}, "on_each_pair's_order": {"agree": 1, "disagree": 0}, "mean_difference": 0.0, "mean_absolute_difference_as_percent_of_the_mean_size": 0.0, "mean_absolute_difference_in_changes_between_members_as_percent_of_their_mean_size": 0.0}, "PBEsol against r²SCAN": {"on_each_member's_sign": {"agree": 1, "disagree": 0, "too_close_to_tell": 1}, "on_each_pair's_order": {"agree": 0, "disagree": 0, "too_close_to_tell": 1}, "mean_difference": 3.5, "mean_absolute_difference_as_percent_of_the_mean_size": 100.0, "mean_absolute_difference_in_changes_between_members_as_percent_of_their_mean_size": 100.0}}}]}